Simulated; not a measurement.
{"formula": "AgGeSiP3", "space_group": "Cm", "property": "point defect", "of": {"defect": "Al on Si's site"}, "method": {"name": "r²SCAN supercell at one k-point, searched from several starting structures in PBEsol, corrected for its size, and set against HSE06's band edges", "program": "VASP 6.6.1, with our DFT code for the band edges and the permittivity, and pydefect 0.10.1 for the correction", "known_error": "Twenty-four acceptors' levels were 0.26 eV from measured ones on average, and mostly too deep; formation energies were 0.5 eV off for Schottky and Frenkel pairs, nearly all in halides, and a like calculation of neutral oxygen vacancies was 0.8 eV off; those tests had no host whose gap r²SCAN closes."}, "notes": ["Charges from +1 to −1 were calculated, in a supercell of 54 atoms whose images lie 11.3 Å apart. There, at one mean-value k-point, away from Γ, VASP relaxed eight defect structures with PBEsol, and then, with r²SCAN, the best at each charge that the defect held. A relaxation stops, often at its first step in the second functional, once it is predicted to gain under 4 meV more in the first or 8 meV in the second, and that gain is counted. One that runs out of steps may have up to 50 meV left. The size correction (after Kumagai and Oba) uses a static permittivity of 12.0 to 12.7 by axis, from our DFT code's perturbation theory with r²SCAN. That functional gives this crystal next to no gap, so the permittivity is a rough one, from a coarse k-mesh that avoids the points of high symmetry, and with the response to a field in HSE06."], "caution": "Some of these results are doubtful; see the notes after them.", "values": {"host_band_gap_eV": 0.31, "stable_charges": [0, -1], "transition_levels": [{"charges": "0/-1", "above_valence_band_eV": 0.04, "below_conduction_band_eV": 0.27, "kind": "shallow acceptor"}], "formation_energy_with_fermi_level_at_valence_band_top_eV": {"0": 0.07, "-1": 0.12}, "formation_energy_with_fermi_level_in_mid_gap_eV": -0.04, "growth_for_these_energies": {"favours_the_defect": "most", "chemical_potentials_from_elements_at_0_K_eV": {"Al": -1.43, "Si": -0.35}, "in_equilibrium_with": ["the phases into which the crystal would decompose, in its place", "solid SiP₂ from the Materials Project", "solid Ag₃Ge₅P₆ from the Materials Project", "solid Ag₃GeP₇ (structure by analogy)", "solid AgSi₂P₃ from our own calculations", "solid AlP from the Materials Project"]}}, "structure": {"cell": {"a": 12.743, "b": 3.753, "c": 5.608, "beta": 115.89}, "sites": [["Ag", "2a", 0, 0, 0], ["Ge", "2a", 0.3336, 0, 0.3368], ["Si", "2a", 0.6635, 0, 0.665], ["P", "2a", 0.1735, 0, 0.9139], ["P", "2a", 0.5033, 0, 0.2928], ["P", "2a", 0.8218, 0, 0.5803]], "relaxed_in": "r²SCAN", "starting_structure": "a calculated one from the Open Quantum Materials Database"}, "ground_state": {"method": "r²SCAN", "program": "our DFT code", "energy_above_hull_meV_per_atom": 22, "magnetic_order": "none"}, "notes_on_the_results": {"notes": ["Aligned by the mean electrostatic potential, HSE06's valence-band top lies 0.24 eV below r²SCAN's, and its conduction-band bottom 0.15 eV above r²SCAN's, whose bands overlap by 0.08 eV with the supercell's settings. Since its bands meet or nearly do, r²SCAN's edges needn't be the same states as HSE06's, so whatever rests on them is rough. Unless it is said below, a deep level stays put while those edges move, so its depth changes by that edge's shift.", "The level (0/−1) is shallow: no deeper state of its hole was found by a search that began in PBEsol, and a hydrogen-like model with a calculated band mass of 0.51 free-electron masses binds it by roughly 0.045 eV.", "At a charge of −1, it has 4 P at 2.26 to 2.37 Å, where Si had 4 P at 2.19 to 2.31 Å.", "These energies put the crystal 22 meV per atom above its competing phases of other formulas, which is within the functional's error, so it is taken as level with them, which narrows the chemical potentials' range or fixes them.", "With the Fermi level less than 0.20 eV below the conduction-band bottom its energy is below zero, so it would form until it had pushed the Fermi level back.", "With so narrow a gap in r²SCAN the bands are far from parabolic, so the band mass is rough, and so is a shallow level's depth. Only the nearest neighbours are listed, so longer bonds may be left out.", "The remaining notes are on the crystal's structure and ground state.", "The ground state's bands, in r²SCAN, touch or overlap only slightly, and that functional can close a real gap."]}, "run_times": {"this_property": ["Our DFT code, r²SCAN single point (6 atoms, 72 k-points): 7 s on 4 vCPUs (Intel Xeon Platinum 8375C).", "Our DFT code, HSE06 single point with band energies, 2 runs (6 atoms, 135 k-points): 49 s (bands at 5 k-points) and 71 s (bands at 4 k-points) on 16 vCPUs (AMD EPYC).", "Our DFT code, r²SCAN single point with band energies (6 atoms, 144 k-points, bands at 4 k-points): 8 s on 4 vCPUs (Intel Xeon 6975P-C).", "Our DFT code, r²SCAN DFPT permittivity and Born charges with their ground state (6 atoms, 72 k-points): 14 s on one H100 GPU.", "Our DFT code, HSE06 DFPT permittivity and Born charges with their ground state (6 atoms, 72 k-points): 8.4 min on 16 vCPUs (Intel Xeon 6975P-C).", "Our DFT code, r²SCAN DFPT Γ-point phonons with their ground state (6 atoms, 72 k-points): 19 min on 4 vCPUs (Intel Xeon Platinum 8259CL).", "pydefect, finite-size charge corrections, 10 runs: 2 to 3 s each on 4 vCPUs (AMD EPYC), summing to 24 s.", "Its runs, timed or not, include those on the perfect crystal, and any on an element, but not those behind its hull of competing phases."]}}